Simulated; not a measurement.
{"material": "Ti₅Si₃ on ZnS(110)", "family": "semiconductors under one contact", "design": {"semiconductor": "ZnS", "face": "(110)", "contact": "Ti5Si3"}, "name": "Ti₅Si₃ on ZnS(110)", "semiconductor": "ZnS", "semiconductor_face": "(110)", "contact": "Ti5Si3", "contact_structure": "Mn₅Si₃ type", "contact_space_group": "P6_3/mcm", "spin": "none, so any magnetic order is left out", "terminating_element": null, "segregated_element": null, "method": "Periodic cells of alternating semiconductor and contact, each with two interfaces and its own orientation of the contact, which takes the strain. The learned potential PET-MAD chose each cell's endings and arrangement. Our DFT code then relaxed all but the semiconductor's middle in r²SCAN (PAW, 480 eV). A barrier joins r²SCAN's Fermi level to the bulk's HSE06 band edges through the electrostatic potential in that middle, with spin–orbit coupling in the valence edge. It and the interface energy are means of the cell's two interfaces. The interface energy is against the bulk semiconductor and the strained contact, whose strain energy is the learned potential's, at the chemical potentials given, which are in the middle of any range that is left free, and against the pure element for any added atoms. That with no reservoir has each cell at the potentials that favour it least, of those that the two crystals allow. A relaxation has settled once its forces are under 0.12 eV/Å and the next step promises under 0.03 eV, or once they are under 0.35 eV/Å and two steps have gained under 0.03 eV.", "check_against_measurements": {"summary": "The calculated electron barriers were compared with 84 published values, for cleanly laid metals and a few silicides on 16 semiconductors, and their difference between two semiconductors under one contact was 0.42 eV off (root mean square), or 0.38 eV without two partly finished cases. Diamond, SiC, GaN and ZnO were then set aside, as their barriers had been 0.6 to 1.2 eV off in separate checks of changing the contact, and on the other eleven it was 0.30 eV off, against 0.58 eV for predicting none, with barriers that were 0.16 eV too low on average, and nearly 0.4 eV on ZnS, ZnTe and CdTe. The difference between two contacts on one III–V crystal was worse than predicting none, and so was that between two nitrides or other such compounds on Si or Ge. On Ge, counting a later comparison, six of the seven contacts that were calculated under 0.35 eV measure 0.49 to 0.60. The ordered alloys, InAs, GaSb, AlSb, AlP, BP, BAs, BeTe, CdSe, the polar faces of CdS, compound contacts on any of these but Si and Ge, hole barriers, interface energies and the effect of changing the face are unchecked.", "properties": {"electron barrier": {"bar": "missed, with an error in a change of 0.42 eV, against a bar of 0.40 and 1.50 for predicting no change, once two partly finished cases are counted", "least_change_taken_as_resolved": "0.45 eV"}}, "failed": {"a barrier's change between two contacts on one III–V crystal": "an error in a change of 0.22 eV, against a bar of 0.40 and 0.17 for predicting no change", "a barrier's change between two nitrides or other such compounds on Si or Ge": "an error in a change of 0.36 eV, against a bar of 0.40 and 0.26 for predicting no change"}}, "notes": ["every interface is clean and at 0 K; the search lets the outer 3 to 4 Å of each crystal mix, which for a reactive metal can take up most or all of the contact, as that may be only 11 Å thick", "the search is short and can miss the lowest arrangement, and the barriers have no image lowering or band bending", "the k-mesh is shifted to leave out the zone's centre, so states at a band's very edge aren't sampled; a negative barrier means that the Fermi level lies in the band, and its size is rough", "VASP supplied the band edges' small steps from the k-mesh to the true extrema, and the spin–orbit shift"], "caution": "Some of these results are doubtful; see the notes after them.", "electron_barrier_eV": 1.18, "hole_barrier_eV": 2.18, "hse06_band_gap_eV": 3.36, "interface_energy_J_per_m2": 0.11, "interface_energy_with_no_reservoir_J_per_m2": 1.43, "values_are": "means over the cells", "cells_without_a_result": 0, "barrier_standard_error_eV": 0.45, "barrier_standard_error_is": "from the difference between a cell's two interfaces", "chemical_potentials_against_the_elements_eV": {"Zn": -0.98, "S": -0.98, "Ti": -0.65, "Si": -1.08}, "cells": [{"contact_face": "(10-10)", "contact_strains_percent": [5.4, 2.3], "area_angstrom2": 41.1, "formula": "S28Si13Ti23Zn22", "electron_barrier_eV": 1.18, "hole_barrier_eV": 2.18, "interface_energy_J_per_m2": 0.11, "rough_electron_barriers_at_the_semiconductors_upper_and_lower_faces_from_the_field_in_its_middle_eV": [1.63, 0.72], "k_mesh": [6, 4, 1], "largest_force_eV_per_angstrom": 0.095, "relaxation_settled": true, "thickest_mixed_layer_angstrom": 1.8, "contact_atoms": 36, "contact_atoms_over_3.6_angstrom_from_the_semiconductors": 18, "structure_from_the_learned_potential": {"lattice_angstrom": [[0.0, 5.388, 0.0], [-7.62, 0.0, 0.0], [-2.59, -0.968, 37.799]], "species": ["Si", "Si", "Ti", "Ti", "Ti", "Ti", "S", "Si", "Ti", "Ti", "S", "S", "S", "Zn", "Zn", "Zn", "Zn", "S", "S", "S", "S", "Zn", "Zn", "S", "S", "Zn", "Zn", "S", "S", "Zn", "Zn", "S", "S", "Zn", "Zn", "S", "S", "Zn", "Zn", "S", "S", "Zn", "Zn", "S", "S", "Zn", "Zn", "S", "S", "Zn", "Zn", "Zn", "S", "Zn", "S", "S", "S", "Ti", "S", "S", "Ti", "Ti", "Si", "Si", "Ti", "Ti", "Ti", "Ti", "Si", "Si", "Si", "Si", "Ti", "Ti", "Ti", "Ti", "Si", "Si", "Ti", "Ti", "Ti", "Ti", "Ti", "Ti", "Si", "Si"], "cartesian_positions_angstrom": [[-1.332, 0.202, -14.301], [-5.92, 2.817, -14.293], [-3.625, 4.203, -14.026], [-3.63, 1.522, -13.896], [-6.496, 0.202, -13.373], [-0.758, 2.854, -13.348], [-4.4, 5.357, -12.0], [-2.797, 2.924, -11.86], [-1.886, 5.538, -11.826], [-5.364, 2.894, -11.809], [-7.408, 4.241, -11.464], [-5.712, 1.579, -9.576], [-1.867, 1.204, -9.537], [-3.905, 5.509, -9.427], [-7.476, 5.463, -9.383], [-1.9, 2.704, -7.687], [-5.715, 2.716, -7.564], [-3.813, 4.041, -7.658], [0.009, 4.039, -7.592], [-5.708, 1.331, -5.716], [-1.91, 1.373, -5.757], [-3.791, -0.009, -5.713], [-0.017, 0.011, -5.688], [-3.81, 4.041, -3.81], [0.0, 4.041, -3.81], [-1.905, 2.694, -3.81], [-5.715, 2.694, -3.81], [-1.905, 1.347, -1.905], [-5.715, 1.347, -1.905], [0.0, 0.0, -1.905], [-3.81, 0.0, -1.905], [0.0, 4.041, 0.0], [-3.81, 4.041, 0.0], [-5.715, 2.694, 0.0], [-1.905, 2.694, 0.0], [-5.715, 1.347, 1.905], [-1.905, 1.347, 1.905], [-3.81, 0.0, 1.905], [0.0, 0.0, 1.905], [-3.81, 4.041, 3.81], [0.0, 4.041, 3.81], [-1.905, 2.694, 3.81], [-5.715, 2.694, 3.81], [-1.884, 1.355, 5.732], [-5.738, 1.359, 5.739], [0.0, -0.029, 5.751], [-3.812, 0.05, 5.659], [-3.807, 3.968, 7.458], [-0.007, 4.078, 7.724], [-5.747, 2.687, 7.692], [-1.881, 2.674, 7.679], [-3.834, 5.417, 9.164], [-5.648, 1.4, 9.628], [-7.593, 5.417, 9.671], [-1.991, 1.373, 9.637], [-4.372, 4.133, 11.025], [-7.587, 3.836, 11.45], [-3.722, 1.973, 11.486], [-2.256, 0.526, 12.934], [-2.476, 3.203, 13.295], [-0.434, 2.081, 13.301], [-4.297, 4.654, 13.349], [-6.978, 4.682, 13.311], [-5.467, 1.828, 13.32], [-3.361, 1.769, 14.911], [-1.474, 4.658, 14.95], [-6.224, 3.244, 15.401], [-6.242, 0.552, 15.448], [-3.965, 4.592, 15.914], [-0.864, 1.915, 15.888], [-4.718, 1.886, 17.178], [-0.094, 4.581, 17.186], [-2.399, 0.547, 17.56], [-2.408, 3.241, 17.56], [-5.308, 4.586, 18.135], [-7.126, 1.899, 18.128], [-3.253, 4.579, 19.676], [-1.558, 1.904, 19.676], [-4.234, 1.888, 19.668], [-0.577, 4.592, 19.665], [-5.299, 4.583, 21.229], [-7.132, 1.888, 21.232], [-2.407, 3.241, 21.816], [-2.406, 0.548, 21.789], [-0.114, 4.606, 22.144], [-4.698, 1.868, 22.155]]}, "structure_relaxed_in_r2scan": {"lattice_angstrom": [[0.0, 5.388, 0.0], [-7.62, 0.0, 0.0], [-2.586, -0.96, 37.778]], "species": ["Si", "Si", "Ti", "Ti", "Ti", "Ti", "S", "Si", "Ti", "Ti", "S", "S", "S", "Zn", "Zn", "Zn", "Zn", "S", "S", "S", "S", "Zn", "Zn", "S", "S", "Zn", "Zn", "S", "S", "Zn", "Zn", "S", "S", "Zn", "Zn", "S", "S", "Zn", "Zn", "S", "S", "Zn", "Zn", "S", "S", "Zn", "Zn", "S", "S", "Zn", "Zn", "Zn", "S", "Zn", "S", "S", "S", "Ti", "S", "S", "Ti", "Ti", "Si", "Si", "Ti", "Ti", "Ti", "Ti", "Si", "Si", "Si", "Si", "Ti", "Ti", "Ti", "Ti", "Si", "Si", "Ti", "Ti", "Ti", "Ti", "Ti", "Ti", "Si", "Si"], "cartesian_positions_angstrom": [[-1.339, 0.231, -14.284], [-5.929, 2.795, -14.274], [-3.616, 4.2, -13.99], [-3.647, 1.521, -13.836], [-6.514, 0.223, -13.339], [-0.764, 2.836, -13.33], [-4.414, 5.331, -12.01], [-2.817, 2.951, -11.796], [-1.865, 5.52, -11.8], [-5.403, 2.904, -11.796], [-7.418, 4.228, -11.454], [-5.684, 1.536, -9.561], [-1.853, 1.233, -9.534], [-3.871, 5.454, -9.489], [-7.467, 5.468, -9.401], [-1.902, 2.714, -7.682], [-5.7, 2.704, -7.578], [-3.807, 4.05, -7.647], [0.018, 4.035, -7.595], [-5.707, 1.334, -5.708], [-1.905, 1.372, -5.748], [-3.791, -0.003, -5.717], [-0.013, 0.012, -5.698], [-3.81, 4.041, -3.81], [0.0, 4.041, -3.81], [-1.905, 2.694, -3.81], [-5.715, 2.694, -3.81], [-1.905, 1.347, -1.905], [-5.715, 1.347, -1.905], [0.0, 0.0, -1.905], [-3.81, 0.0, -1.905], [0.0, 4.041, 0.0], [-3.81, 4.041, 0.0], [-5.715, 2.694, 0.0], [-1.905, 2.694, 0.0], [-5.715, 1.347, 1.905], [-1.905, 1.347, 1.905], [-3.81, 0.0, 1.905], [0.0, 0.0, 1.905], [-3.81, 4.041, 3.81], [0.0, 4.041, 3.81], [-1.905, 2.694, 3.81], [-5.715, 2.694, 3.81], [-1.883, 1.355, 5.727], [-5.737, 1.359, 5.728], [0.002, -0.024, 5.752], [-3.811, 0.056, 5.666], [-3.801, 3.966, 7.448], [-0.008, 4.077, 7.705], [-5.744, 2.689, 7.695], [-1.878, 2.674, 7.688], [-3.828, 5.406, 9.172], [-5.644, 1.392, 9.601], [-7.589, 5.44, 9.66], [-1.988, 1.371, 9.623], [-4.364, 4.121, 11.03], [-7.593, 3.898, 11.456], [-3.712, 1.976, 11.55], [-2.23, 0.546, 12.942], [-2.459, 3.224, 13.306], [-0.418, 2.087, 13.299], [-4.268, 4.676, 13.344], [-6.934, 4.697, 13.335], [-5.525, 1.733, 13.299], [-3.391, 1.796, 14.889], [-1.475, 4.654, 14.96], [-6.203, 3.242, 15.369], [-6.26, 0.55, 15.463], [-3.973, 4.605, 15.903], [-0.871, 1.934, 15.878], [-4.726, 1.882, 17.18], [-0.089, 4.552, 17.19], [-2.398, 0.546, 17.565], [-2.423, 3.245, 17.54], [-5.302, 4.582, 18.132], [-7.14, 1.889, 18.125], [-3.261, 4.565, 19.682], [-1.557, 1.924, 19.68], [-4.211, 1.893, 19.67], [-0.602, 4.6, 19.672], [-5.297, 4.572, 21.239], [-7.137, 1.899, 21.242], [-2.417, 3.244, 21.843], [-2.402, 0.549, 21.786], [-0.108, 4.616, 22.158], [-4.708, 1.835, 22.163]]}}], "notes_on_the_results": {"notes": ["in cell 1 the two interfaces together are rich in the semiconductor's anions, as the search could choose among a face's endings and add atoms; a real contact with fewer to draw on could have another barrier", "in its cell the two crystals have mixed, so the interface isn't abrupt: the barrier there is that of the mixed layer found, and not of the contact's own crystal and face, and the interface energy includes the heat of that reaction, as far as this thin cell and short search let it go", "the search could add or remove atoms at the chemical potentials given, as if from a reservoir, and the interface energy includes what that gained; had the two crystals been their only source, with pure elements left over, the same cells would give 1.43 J/m², or less if those elements reacted in turn", "the calculated gap is 0.2 to 0.4 eV narrower than the measured one"]}, "run_times": ["structure search with the learned potential PET-MAD (86 atoms): 609 s on 16 vCPUs (AMD EPYC).", "r²SCAN relaxation in our DFT code (86 atoms): 99 s on 16 vCPUs (Intel Xeon).", "r²SCAN single point in our DFT code (86 atoms): 344 s on 16 vCPUs (Intel Xeon)."]}